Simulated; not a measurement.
{"formula": "YWN3", "space_group": "P2_1/m", "property": "point defect", "of": {"defect": "Y on W's site"}, "method": {"name": "HSE06 supercell at one k-point, with the atoms held where r²SCAN left them after a search in PBEsol, and corrected for its size", "program": "VASP 6.6.1, with our DFT code for the band gap and the permittivities, and pydefect 0.10.1 for the correction"}, "notes": ["Charges from +3 to −3 were calculated, in a supercell of 80 atoms whose images lie 10.9 Å apart. There, at one mean-value k-point, away from Γ, VASP relaxed 25 defect structures with PBEsol, and then, with r²SCAN, the best at each charge that the defect held. A relaxation stops, often at its first step in the second functional, once it is predicted to gain under 4 meV more in the first or 8 meV in the second, and that gain is counted. One that runs out of steps may have up to 50 meV left. The size correction (after Kumagai and Oba) uses a static permittivity of 13 to 24 by axis.", "VASP then ran HSE06 on seven of the defect's structures and on the perfect cell, with the atoms held. Those are the states that were stable in r²SCAN or might become so, and the hybrid hasn't tested any other charge. The valence-band top is the perfect cell's highest level, moved by r²SCAN's step from its k-point to the true top, and the gap of 2.4 eV is HSE06's by our DFT code. These values leave out spin–orbit coupling, which hardly changes the ground state's gap.", "This Y has no valence electron left to give once the defect's charge is −3, so at +1 the further holes are on the host's atoms. Only the nearest neighbours are listed, so longer bonds may be left out.", "The remaining notes are on the crystal's structure and ground state.", "The gap in r²SCAN is typically 20 to 30% too narrow, by our tests."], "caution": "Some of these results are doubtful; see the notes after them.", "values": {"host_band_gap_eV": 2.39, "stable_charges": [2, 1, -3], "transition_levels": [{"charges": "+2/+1", "above_valence_band_eV": 0.96, "below_conduction_band_eV": 1.43}, {"charges": "+1/-3", "above_valence_band_eV": 1.33, "below_conduction_band_eV": 1.06}]}, "structure": {"cell": {"a": 5.714, "b": 3.633, "c": 7.924, "beta": 108.28}, "sites": [["Y", "2e", 0.2015, 0.25, 0.3998], ["W", "2e", 0.3847, 0.25, 0.8197], ["N", "2e", 0.0728, 0.25, 0.6539], ["N", "2e", 0.5612, 0.25, 0.6637], ["N", "2e", 0.6324, 0.25, 0.0904]], "relaxed_in": "r²SCAN", "starting_structure": "a calculated one from the Materials Project"}, "ground_state": {"method": "r²SCAN", "program": "our DFT code", "energy_above_hull_meV_per_atom": 36, "magnetic_order": "none"}, "notes_on_the_results": {"notes": ["As the Fermi level rises through the gap, the defect's charge goes from +2 to +1, then −3. (+2/+1) lies 0.96 eV above the valence-band top and 1.43 eV below the conduction-band bottom. (+1/−3) lies 1.33 eV above the valence-band top and 1.06 eV below the conduction-band bottom. It takes more than one electron at once (negative U), and there the charge 0 lies 0.20 eV higher, −1 lies 0.50 eV higher and −2 lies 0.10 eV higher.", "Counting from the valence-band top, the study from r²SCAN's energies, in the same gap, has (+2/+1) at 0.94 eV; (+1/−3) at 1.24 eV.", "At a charge of −3, it has 5 N at 2.15 to 2.34 Å, where W had 5 N at 1.82 to 2.17 Å. At a charge of +1, it has 5 N at 2.17 to 2.29 Å, where W had 5 N at 1.82 to 2.17 Å, and lies 0.3 Å off the site, and one N atom has moved 1.8 Å off its site, and two N have formed a bond of 1.28 Å. At a charge of +2, with one unpaired electron and 71% of the atoms' spin on two N, it has 5 N at 2.12 to 2.41 Å, where W had 5 N at 1.82 to 2.17 Å, and lies 0.5 Å off the site, and one N atom has moved 2.0 Å off its site, and two N have formed a bond of 1.19 Å.", "At a charge of +1, HSE06 leaves a force of 1.7 eV/Å, net of any in the perfect cell, on an atom, so that state might gain up to some tenths of an eV by relaxing.", "The remaining notes are on the crystal's structure and ground state.", "The crystal lies 36 meV per atom above another structure of this formula, one from our own calculations in space group Pnma."], "on_the_method": {"known_error": "This sort of defect wasn't checked systematically, but donors' levels deeper than 0.1 eV were 0.3 eV from measured ones on average, and anion vacancies' 0.5 eV."}}, "run_times": {"this_property": ["Our DFT code, r²SCAN single point (10 atoms, 60 k-points): 7 s on 4 vCPUs (AMD EPYC).", "Our DFT code, HSE06 single point with band energies (10 atoms, 60 k-points, bands at 1 k-point): 62 s on 16 vCPUs (AMD EPYC).", "Our DFT code, r²SCAN single point with band energies (10 atoms, 120 k-points, bands at 4 k-points): 9 s on 4 vCPUs (AMD EPYC).", "Our DFT code, r²SCAN DFPT Γ-point phonons, permittivity and Born charges with their ground state (10 atoms, 96 k-points, further k-points of its own for the field's response): 36 s on 16 vCPUs (AMD EPYC).", "pydefect, finite-size charge corrections, 33 runs: 2 to 4 s each on 4 vCPUs, summing to 1.7 min.", "Its runs, timed or not, include those on the perfect crystal, and the semilocal search for the defect's structures."]}}